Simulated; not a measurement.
{"formula": "Y2CoInC", "space_group": "P4/mmm", "property": "plasma frequency and Fermi velocity", "method": {"name": "r²SCAN", "program": "The DFT code and BoltzTraP2 26.3.1", "known_error": "In our tests on 28 metals, its plasma frequencies missed the measured ones by 13% in the median and were mostly too high, most of all in the magnets Fe and FeSn, at 1.7 and 2.6 times the measured."}, "notes": ["BoltzTraP2 interpolated the bands from 275 irreducible k-points. The sums over the Fermi surface are at 300 K, without spin–orbit coupling. The plasma frequency is Drude's, unscreened. All electrons are taken to have one mean free path λ, which isn't calculated. Correlations that make electrons heavier are left out.", "These are the figures of the magnetic order that is given, and can change much with that order.", "The remaining notes are on the crystal's structure and ground state.", "r²SCAN puts the magnetic metals Cr, Fe and Co too low in energy beside many of their compounds, so one that has been made can seem unstable, most of all where that element is among its competing phases.", "r²SCAN can give a metal moments that are too large, or that the real one lacks, and can choose the wrong order."], "structure": {"cell": {"a": 5.114, "c": 3.715}, "sites": [["Y", "2e", 0, 0.5, 0.5], ["Co", "1a", 0, 0, 0], ["In", "1c", 0.5, 0.5, 0], ["C", "1b", 0, 0, 0.5]], "relaxed_in": "r²SCAN", "starting_structure": "a calculated one from the Alexandria database"}, "values": {"plasma_frequency_eV": 2.59, "rms_fermi_velocity_1e5_m_per_s": 3.04, "resistivity_times_mean_free_path_1e-16_ohm_m2": 25.5, "lowest_plasma_frequency_eV": 2.47, "highest_plasma_frequency_eV": 2.64, "resistivity_times_mean_free_path_along_best_axis_1e-16_ohm_m2": 24.9, "resistivity_times_mean_free_path_along_worst_axis_1e-16_ohm_m2": 26.7}, "ground_state": {"method": "r²SCAN", "program": "dft", "energy_above_hull_meV_per_atom": 89, "magnetic_order": "antiferromagnetic"}, "notes_on_the_results": {"notes": ["The plasma frequency is 2.64 eV in the ab plane and 2.47 along c, with a root mean square of 2.59. On their own k-mesh, these sums have 0.54 states per eV and atom at the Fermi level.", "The resistivity times λ is 24.9 × 10⁻¹⁶ Ω m² in the ab plane and 26.7 along c, with a harmonic mean of 25.5."]}, "run_times": {"this_property": ["r²SCAN single point with band energies, 5 runs (10 atoms, 512 k-points, spin-polarised): from 17 s (bands at 50 k-points) to 95 s (bands at 275 k-points) on 16 vCPUs, summing to 2.9 min.", "BoltzTraP2, band interpolation and Boltzmann transport, 3 runs (10 atoms, 12 bands): from 3 s (105 irreducible k-points) to 4 s (275 irreducible k-points) on 4 vCPUs (AMD EPYC), summing to 11 s.", "Together these used 48 vCPU-minutes."]}}